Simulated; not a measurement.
{"series": "Trapped holes in amorphous In–Ga–Zn oxides in which Zn is 1/6 of the cations", "what_changes": "how much of the rest is Ga, in place of In, and the rate of cooling where the members' names differ in it", "about": "These values are gathered from the members' own records, and the series may have further members that aren't given here. A pair of members is compared in the methods that have both. The methods disagree on it if two put it in opposite orders, each by more than any stated margin, and it's otherwise too close to tell if one is within that margin. Signs are counted likewise. A percentage is null where the mean size is within the margin. Agreement between methods doesn't show that they're right.", "quantities": [{"quantity": "the mean over sites of the level (+2/0) from the conduction edge, in eV", "methods_and_checks": ["Plane-wave PAW DFT in our DFT code, in periodic amorphous cells of about 72 metal atoms that a learned potential quenched and r²SCAN relaxed. r²SCAN found the structures, and the hybrids are single points there. DD-PBE0 has 1/ε∞ of exact exchange, and HISS is a double range-separated hybrid. Each site is an O that was chosen for having the largest share of its cell's highest filled level in r²SCAN. \"HSE06, relaxed\" is no single point, but has each structure converged again in HSE06. At each charge DFT relaxed starting structures about the site. Where a first round of those gave a form of the wanted sort, with an even number of electrons, a learned potential proposed more. The lowest form of that sort was taken, which needn't be the lowest in the cell. Where hops were searched, it then settled, step by step, into any lower minimum that it reaches with its charge kept, either over less than 0.2 eV or, if that minimum is no hop away, by a way no higher than its lowest hop. The film wasn't annealed about it. No atom comes or goes, and charge 0 is the perfect film. At +2 two O are bonded, as a peroxide. The first starts lay within about 3.5 Å of the chosen O, and were followed wherever they relaxed to. At +1 one hole is trapped, within 4.2 Å of the chosen O, and may lie on other atoms. A single hole counts as trapped if two atoms have at least 0.45 of its spin in r²SCAN, by Hirshfeld's moments. r²SCAN tends to spread a hole, and to distort the film too little about it. It may find none where a hybrid would, and the hybrids' single points may bind one too weakly. That, or a missed form, would make the correlation energy U too low. So a hole was also relaxed in HSE06 directly, with the metals pushed back from one O near the defect, and the spin set there. It began from r²SCAN's lowest minimum, or from the form with no hole, and r²SCAN's starts may include its result. In \"HSE06, relaxed\", levels and comparisons between sites take the lower of the two forms, unless that hole went over 4.2 Å away. Where it's over 0.1 eV the lower, those comparisons leave out the other methods' values that involve this charge, as a film's means always do. They leave out those values in every method where HSE06's hole didn't stay at the defect, and r²SCAN's lies over 0.2 eV above one that spread or went elsewhere. A formation energy has the Fermi level at the same method's conduction edge and has Kumagai and Oba's correction for a charge's images. A level (q/q′) is the Fermi level at which those charges' lowest forms tie. Unless they say otherwise, levels are counted from the same method's conduction edge in the perfect cell, with its atoms at rest, so a positive one is in the band. The valence edge is that cell's highest filled level, and a level under it means that the holes would rather be in the band. Two charges' forms may lie at different places, and what is calculated from both then includes the energy of that move. A site that has no such form, as one that traps nothing, has no value. Two sites that lead to one form count once. The methods share their sites, so they can agree on a difference that is only the sites' scatter. At 30 sites of ten such defects in three compositions, r²SCAN's search was repeated with up to twice the starts and other random shakes. Of their 55 forms, 51 kept their energy within 0.05 eV. The other four differed by 0.3 to 0.5 eV (20 to 35% of r²SCAN's mean gap), two each way, so a search can miss a lower form. In cells four times as large, relaxed again in r²SCAN at the lower cutoff and with no new search, 55 formation energies moved by 0.13 eV, and 39 levels by 0.12 (root mean squares; both about 9% of that gap). Those of charged added O, of two holes and of two trapped electrons moved by up to 0.5. One lone hole spread further there. At the same structures, 16 r²SCAN levels differed in VASP by 0.04 eV, and 47 formation energies by 0.08 (root mean squares; 3 and 6% of that gap). From each method's conduction edge, 27 two-electron levels of added O, and of N, F or Cl in an O's place, lay on average 0.60 eV higher in r²SCAN than in the RPA with G₀W₀'s edge, and 0.42 higher in HSE06 (20 and 14% of G₀W₀'s gap). DD-PBE0's and HISS's differed from the RPA's by 2 and 4% of it (root mean squares). No energy or level of this defect in an amorphous film was compared with a measurement, so those and their trends with composition are unchecked. We found no sound measured energy of a peroxide of In, Ga or Zn. In crystals, the enthalpies of making Li₂O₂, SrO₂ and BaO₂ from their metals' oxides and O₂ were compared with measured ones, at 298 K and with r²SCAN's harmonic modes. HSE06's were too high by 0.29 eV for each added O (a root mean square; 49% of their size), which misses our bar of 0.2 eV, DD-PBE0's by 49%, HISS's by 41% and r²SCAN's by 27%. HSE06's changes between metals were off by 17% of the measured changes, within our bar of 50%. In crystalline β-Ga₂O₃ a spin resonance is put down to a hole that traps itself on one O, though that is disputed. r²SCAN's search found none there, which is a miss. HSE06's direct relaxation was added after that, and so doesn't count, but traps one, with its level 0.14 eV (3% of the gap) over the valence edge. HSE06's gap of amorphous InGaZnO₄ is 21% under measured ones, and DD-PBE0's and HISS's are 8 to 9% over."], "members": [{"member": "In:Ga:Zn = 5:0:1, cooled at 30 K/ps", "note": "Over 7 of 7 sites, with a standard error of about 0.10.", "r²SCAN": -0.83, "HSE06": -0.92, "DD-PBE0": -1.2, "HISS": -1.35, "HSE06, relaxed": -0.95}, {"member": "In:Ga:Zn = 4:1:1, cooled at 10 K/ps", "note": "Over 7 of 7 sites, with a standard error of about 0.03.", "r²SCAN": -1.11, "HSE06": -1.25, "DD-PBE0": -1.58, "HISS": -1.7, "HSE06, relaxed": -1.28}, {"member": "In:Ga:Zn = 3:2:1, cooled at 10 K/ps", "note": "Over 7 of 8 sites, with a standard error of about 0.06.", "r²SCAN": -1.37, "HSE06": -1.54, "DD-PBE0": -1.92, "HISS": -2.03, "HSE06, relaxed": -1.58}, {"member": "In:Ga:Zn = 2:3:1, cooled at 10 K/ps", "note": "Over 8 of 8 sites, with a standard error of about 0.09.", "r²SCAN": -1.53, "HSE06": -1.71, "DD-PBE0": -2.15, "HISS": -2.17, "HSE06, relaxed": -1.74}, {"member": "In:Ga:Zn = 1:4:1, cooled at 10 K/ps", "note": "Over 8 of 8 sites, with a standard error of about 0.08.", "r²SCAN": -1.8, "HSE06": -2.02, "DD-PBE0": -2.52, "HISS": -2.49, "HSE06, relaxed": -2.04}, {"member": "In:Ga:Zn = 0:5:1, cooled at 10 K/ps", "note": "Over 8 of 8 sites, with a standard error of about 0.04.", "r²SCAN": -2.31, "HSE06": -2.56, "DD-PBE0": -3.12, "HISS": -3.03, "HSE06, relaxed": -2.57}], "agreement": {"margin": 0.14, "all methods": {"on_each_member's_sign": {"agree": 6, "disagree": 0}, "on_each_pair's_order": {"agree": 14, "disagree": 0, "too_close_to_tell": 1}}, "HSE06 against r²SCAN": {"on_each_member's_sign": {"agree": 6, "disagree": 0}, "on_each_pair's_order": {"agree": 15, "disagree": 0}, "mean_difference": -0.175, "mean_absolute_difference_as_percent_of_the_mean_size": 11.7, "mean_absolute_difference_in_changes_between_members_as_percent_of_their_mean_size": 10.9}, "DD-PBE0 against r²SCAN": {"on_each_member's_sign": {"agree": 6, "disagree": 0}, "on_each_pair's_order": {"agree": 15, "disagree": 0}, "mean_difference": -0.59, "mean_absolute_difference_as_percent_of_the_mean_size": 39.6, "mean_absolute_difference_in_changes_between_members_as_percent_of_their_mean_size": 31.4}, "HISS against r²SCAN": {"on_each_member's_sign": {"agree": 6, "disagree": 0}, "on_each_pair's_order": {"agree": 14, "disagree": 0, "too_close_to_tell": 1}, "mean_difference": -0.637, "mean_absolute_difference_as_percent_of_the_mean_size": 42.7, "mean_absolute_difference_in_changes_between_members_as_percent_of_their_mean_size": 13.7}, "HSE06, relaxed against r²SCAN": {"on_each_member's_sign": {"agree": 6, "disagree": 0}, "on_each_pair's_order": {"agree": 15, "disagree": 0}, "mean_difference": -0.202, "mean_absolute_difference_as_percent_of_the_mean_size": 13.5, "mean_absolute_difference_in_changes_between_members_as_percent_of_their_mean_size": 9.4}}}, {"quantity": "the mean over sites of the level (+2/+1) from the conduction edge, in eV", "methods_and_checks": ["Plane-wave PAW DFT in our DFT code, in periodic amorphous cells of about 72 metal atoms that a learned potential quenched and r²SCAN relaxed. r²SCAN found the structures, and the hybrids are single points there. DD-PBE0 has 1/ε∞ of exact exchange, and HISS is a double range-separated hybrid. Each site is an O that was chosen for having the largest share of its cell's highest filled level in r²SCAN. \"HSE06, relaxed\" is no single point, but has each structure converged again in HSE06. At each charge DFT relaxed starting structures about the site. Where a first round of those gave a form of the wanted sort, with an even number of electrons, a learned potential proposed more. The lowest form of that sort was taken, which needn't be the lowest in the cell. Where hops were searched, it then settled, step by step, into any lower minimum that it reaches with its charge kept, either over less than 0.2 eV or, if that minimum is no hop away, by a way no higher than its lowest hop. The film wasn't annealed about it. No atom comes or goes, and charge 0 is the perfect film. At +2 two O are bonded, as a peroxide. The first starts lay within about 3.5 Å of the chosen O, and were followed wherever they relaxed to. At +1 one hole is trapped, within 4.2 Å of the chosen O, and may lie on other atoms. A single hole counts as trapped if two atoms have at least 0.45 of its spin in r²SCAN, by Hirshfeld's moments. r²SCAN tends to spread a hole, and to distort the film too little about it. It may find none where a hybrid would, and the hybrids' single points may bind one too weakly. That, or a missed form, would make the correlation energy U too low. So a hole was also relaxed in HSE06 directly, with the metals pushed back from one O near the defect, and the spin set there. It began from r²SCAN's lowest minimum, or from the form with no hole, and r²SCAN's starts may include its result. In \"HSE06, relaxed\", levels and comparisons between sites take the lower of the two forms, unless that hole went over 4.2 Å away. Where it's over 0.1 eV the lower, those comparisons leave out the other methods' values that involve this charge, as a film's means always do. They leave out those values in every method where HSE06's hole didn't stay at the defect, and r²SCAN's lies over 0.2 eV above one that spread or went elsewhere. A formation energy has the Fermi level at the same method's conduction edge and has Kumagai and Oba's correction for a charge's images. A level (q/q′) is the Fermi level at which those charges' lowest forms tie. Unless they say otherwise, levels are counted from the same method's conduction edge in the perfect cell, with its atoms at rest, so a positive one is in the band. The valence edge is that cell's highest filled level, and a level under it means that the holes would rather be in the band. Two charges' forms may lie at different places, and what is calculated from both then includes the energy of that move. A site that has no such form, as one that traps nothing, has no value. Two sites that lead to one form count once. The methods share their sites, so they can agree on a difference that is only the sites' scatter. At 30 sites of ten such defects in three compositions, r²SCAN's search was repeated with up to twice the starts and other random shakes. Of their 55 forms, 51 kept their energy within 0.05 eV. The other four differed by 0.3 to 0.5 eV (20 to 35% of r²SCAN's mean gap), two each way, so a search can miss a lower form. In cells four times as large, relaxed again in r²SCAN at the lower cutoff and with no new search, 55 formation energies moved by 0.13 eV, and 39 levels by 0.12 (root mean squares; both about 9% of that gap). Those of charged added O, of two holes and of two trapped electrons moved by up to 0.5. One lone hole spread further there. At the same structures, 16 r²SCAN levels differed in VASP by 0.04 eV, and 47 formation energies by 0.08 (root mean squares; 3 and 6% of that gap). From each method's conduction edge, 27 two-electron levels of added O, and of N, F or Cl in an O's place, lay on average 0.60 eV higher in r²SCAN than in the RPA with G₀W₀'s edge, and 0.42 higher in HSE06 (20 and 14% of G₀W₀'s gap). DD-PBE0's and HISS's differed from the RPA's by 2 and 4% of it (root mean squares). No energy or level of this defect in an amorphous film was compared with a measurement, so those and their trends with composition are unchecked. We found no sound measured energy of a peroxide of In, Ga or Zn. In crystals, the enthalpies of making Li₂O₂, SrO₂ and BaO₂ from their metals' oxides and O₂ were compared with measured ones, at 298 K and with r²SCAN's harmonic modes. HSE06's were too high by 0.29 eV for each added O (a root mean square; 49% of their size), which misses our bar of 0.2 eV, DD-PBE0's by 49%, HISS's by 41% and r²SCAN's by 27%. HSE06's changes between metals were off by 17% of the measured changes, within our bar of 50%. In crystalline β-Ga₂O₃ a spin resonance is put down to a hole that traps itself on one O, though that is disputed. r²SCAN's search found none there, which is a miss. HSE06's direct relaxation was added after that, and so doesn't count, but traps one, with its level 0.14 eV (3% of the gap) over the valence edge. HSE06's gap of amorphous InGaZnO₄ is 21% under measured ones, and DD-PBE0's and HISS's are 8 to 9% over."], "members": [{"member": "In:Ga:Zn = 5:0:1, cooled at 30 K/ps", "note": "Over 7 of 7 sites, with a standard error of about 0.25.", "HSE06, relaxed": -0.51}, {"member": "In:Ga:Zn = 4:1:1, cooled at 10 K/ps", "note": "Over 7 of 7 sites, with a standard error of about 0.08.", "HSE06, relaxed": -0.91}, {"member": "In:Ga:Zn = 3:2:1, cooled at 10 K/ps", "note": "Over 7 of 8 sites, with a standard error of about 0.05.", "HSE06, relaxed": -1.28}, {"member": "In:Ga:Zn = 2:3:1, cooled at 10 K/ps", "note": "Over 7 of 8 sites, with a standard error of about 0.13.", "HSE06, relaxed": -1.38}, {"member": "In:Ga:Zn = 1:4:1, cooled at 10 K/ps", "note": "Over 7 of 8 sites, with a standard error of about 0.13.", "HSE06, relaxed": -1.78}, {"member": "In:Ga:Zn = 0:5:1, cooled at 10 K/ps", "note": "Over 8 of 8 sites, with a standard error of about 0.10.", "HSE06, relaxed": -2.28}]}, {"quantity": "the mean over sites of the level (+1/0) from the conduction edge, in eV", "methods_and_checks": ["Plane-wave PAW DFT in our DFT code, in periodic amorphous cells of about 72 metal atoms that a learned potential quenched and r²SCAN relaxed. r²SCAN found the structures, and the hybrids are single points there. DD-PBE0 has 1/ε∞ of exact exchange, and HISS is a double range-separated hybrid. Each site is an O that was chosen for having the largest share of its cell's highest filled level in r²SCAN. \"HSE06, relaxed\" is no single point, but has each structure converged again in HSE06. At each charge DFT relaxed starting structures about the site. Where a first round of those gave a form of the wanted sort, with an even number of electrons, a learned potential proposed more. The lowest form of that sort was taken, which needn't be the lowest in the cell. Where hops were searched, it then settled, step by step, into any lower minimum that it reaches with its charge kept, either over less than 0.2 eV or, if that minimum is no hop away, by a way no higher than its lowest hop. The film wasn't annealed about it. No atom comes or goes, and charge 0 is the perfect film. At +2 two O are bonded, as a peroxide. The first starts lay within about 3.5 Å of the chosen O, and were followed wherever they relaxed to. At +1 one hole is trapped, within 4.2 Å of the chosen O, and may lie on other atoms. A single hole counts as trapped if two atoms have at least 0.45 of its spin in r²SCAN, by Hirshfeld's moments. r²SCAN tends to spread a hole, and to distort the film too little about it. It may find none where a hybrid would, and the hybrids' single points may bind one too weakly. That, or a missed form, would make the correlation energy U too low. So a hole was also relaxed in HSE06 directly, with the metals pushed back from one O near the defect, and the spin set there. It began from r²SCAN's lowest minimum, or from the form with no hole, and r²SCAN's starts may include its result. In \"HSE06, relaxed\", levels and comparisons between sites take the lower of the two forms, unless that hole went over 4.2 Å away. Where it's over 0.1 eV the lower, those comparisons leave out the other methods' values that involve this charge, as a film's means always do. They leave out those values in every method where HSE06's hole didn't stay at the defect, and r²SCAN's lies over 0.2 eV above one that spread or went elsewhere. A formation energy has the Fermi level at the same method's conduction edge and has Kumagai and Oba's correction for a charge's images. A level (q/q′) is the Fermi level at which those charges' lowest forms tie. Unless they say otherwise, levels are counted from the same method's conduction edge in the perfect cell, with its atoms at rest, so a positive one is in the band. The valence edge is that cell's highest filled level, and a level under it means that the holes would rather be in the band. Two charges' forms may lie at different places, and what is calculated from both then includes the energy of that move. A site that has no such form, as one that traps nothing, has no value. Two sites that lead to one form count once. The methods share their sites, so they can agree on a difference that is only the sites' scatter. At 30 sites of ten such defects in three compositions, r²SCAN's search was repeated with up to twice the starts and other random shakes. Of their 55 forms, 51 kept their energy within 0.05 eV. The other four differed by 0.3 to 0.5 eV (20 to 35% of r²SCAN's mean gap), two each way, so a search can miss a lower form. In cells four times as large, relaxed again in r²SCAN at the lower cutoff and with no new search, 55 formation energies moved by 0.13 eV, and 39 levels by 0.12 (root mean squares; both about 9% of that gap). Those of charged added O, of two holes and of two trapped electrons moved by up to 0.5. One lone hole spread further there. At the same structures, 16 r²SCAN levels differed in VASP by 0.04 eV, and 47 formation energies by 0.08 (root mean squares; 3 and 6% of that gap). From each method's conduction edge, 27 two-electron levels of added O, and of N, F or Cl in an O's place, lay on average 0.60 eV higher in r²SCAN than in the RPA with G₀W₀'s edge, and 0.42 higher in HSE06 (20 and 14% of G₀W₀'s gap). DD-PBE0's and HISS's differed from the RPA's by 2 and 4% of it (root mean squares). No energy or level of this defect in an amorphous film was compared with a measurement, so those and their trends with composition are unchecked. We found no sound measured energy of a peroxide of In, Ga or Zn. In crystals, the enthalpies of making Li₂O₂, SrO₂ and BaO₂ from their metals' oxides and O₂ were compared with measured ones, at 298 K and with r²SCAN's harmonic modes. HSE06's were too high by 0.29 eV for each added O (a root mean square; 49% of their size), which misses our bar of 0.2 eV, DD-PBE0's by 49%, HISS's by 41% and r²SCAN's by 27%. HSE06's changes between metals were off by 17% of the measured changes, within our bar of 50%. In crystalline β-Ga₂O₃ a spin resonance is put down to a hole that traps itself on one O, though that is disputed. r²SCAN's search found none there, which is a miss. HSE06's direct relaxation was added after that, and so doesn't count, but traps one, with its level 0.14 eV (3% of the gap) over the valence edge. HSE06's gap of amorphous InGaZnO₄ is 21% under measured ones, and DD-PBE0's and HISS's are 8 to 9% over."], "members": [{"member": "In:Ga:Zn = 5:0:1, cooled at 30 K/ps", "note": "Over 7 of 7 sites, with a standard error of about 0.07.", "HSE06, relaxed": -1.4}, {"member": "In:Ga:Zn = 4:1:1, cooled at 10 K/ps", "note": "Over 7 of 7 sites, with a standard error of about 0.05.", "HSE06, relaxed": -1.66}, {"member": "In:Ga:Zn = 3:2:1, cooled at 10 K/ps", "note": "Over 8 of 8 sites, with a standard error of about 0.08.", "HSE06, relaxed": -1.88}, {"member": "In:Ga:Zn = 2:3:1, cooled at 10 K/ps", "note": "Over 7 of 8 sites, with a standard error of about 0.12.", "HSE06, relaxed": -2.19}, {"member": "In:Ga:Zn = 1:4:1, cooled at 10 K/ps", "note": "Over 7 of 8 sites, with a standard error of about 0.08.", "HSE06, relaxed": -2.4}, {"member": "In:Ga:Zn = 0:5:1, cooled at 10 K/ps", "note": "Over 8 of 8 sites, with a standard error of about 0.10.", "HSE06, relaxed": -2.86}]}, {"quantity": "the mean over sites of the level (+2/0) over the valence edge, in eV", "methods_and_checks": ["Plane-wave PAW DFT in our DFT code, in periodic amorphous cells of about 72 metal atoms that a learned potential quenched and r²SCAN relaxed. r²SCAN found the structures, and the hybrids are single points there. DD-PBE0 has 1/ε∞ of exact exchange, and HISS is a double range-separated hybrid. Each site is an O that was chosen for having the largest share of its cell's highest filled level in r²SCAN. \"HSE06, relaxed\" is no single point, but has each structure converged again in HSE06. At each charge DFT relaxed starting structures about the site. Where a first round of those gave a form of the wanted sort, with an even number of electrons, a learned potential proposed more. The lowest form of that sort was taken, which needn't be the lowest in the cell. Where hops were searched, it then settled, step by step, into any lower minimum that it reaches with its charge kept, either over less than 0.2 eV or, if that minimum is no hop away, by a way no higher than its lowest hop. The film wasn't annealed about it. No atom comes or goes, and charge 0 is the perfect film. At +2 two O are bonded, as a peroxide. The first starts lay within about 3.5 Å of the chosen O, and were followed wherever they relaxed to. At +1 one hole is trapped, within 4.2 Å of the chosen O, and may lie on other atoms. A single hole counts as trapped if two atoms have at least 0.45 of its spin in r²SCAN, by Hirshfeld's moments. r²SCAN tends to spread a hole, and to distort the film too little about it. It may find none where a hybrid would, and the hybrids' single points may bind one too weakly. That, or a missed form, would make the correlation energy U too low. So a hole was also relaxed in HSE06 directly, with the metals pushed back from one O near the defect, and the spin set there. It began from r²SCAN's lowest minimum, or from the form with no hole, and r²SCAN's starts may include its result. In \"HSE06, relaxed\", levels and comparisons between sites take the lower of the two forms, unless that hole went over 4.2 Å away. Where it's over 0.1 eV the lower, those comparisons leave out the other methods' values that involve this charge, as a film's means always do. They leave out those values in every method where HSE06's hole didn't stay at the defect, and r²SCAN's lies over 0.2 eV above one that spread or went elsewhere. A formation energy has the Fermi level at the same method's conduction edge and has Kumagai and Oba's correction for a charge's images. A level (q/q′) is the Fermi level at which those charges' lowest forms tie. Unless they say otherwise, levels are counted from the same method's conduction edge in the perfect cell, with its atoms at rest, so a positive one is in the band. The valence edge is that cell's highest filled level, and a level under it means that the holes would rather be in the band. Two charges' forms may lie at different places, and what is calculated from both then includes the energy of that move. A site that has no such form, as one that traps nothing, has no value. Two sites that lead to one form count once. The methods share their sites, so they can agree on a difference that is only the sites' scatter. At 30 sites of ten such defects in three compositions, r²SCAN's search was repeated with up to twice the starts and other random shakes. Of their 55 forms, 51 kept their energy within 0.05 eV. The other four differed by 0.3 to 0.5 eV (20 to 35% of r²SCAN's mean gap), two each way, so a search can miss a lower form. In cells four times as large, relaxed again in r²SCAN at the lower cutoff and with no new search, 55 formation energies moved by 0.13 eV, and 39 levels by 0.12 (root mean squares; both about 9% of that gap). Those of charged added O, of two holes and of two trapped electrons moved by up to 0.5. One lone hole spread further there. At the same structures, 16 r²SCAN levels differed in VASP by 0.04 eV, and 47 formation energies by 0.08 (root mean squares; 3 and 6% of that gap). From each method's conduction edge, 27 two-electron levels of added O, and of N, F or Cl in an O's place, lay on average 0.60 eV higher in r²SCAN than in the RPA with G₀W₀'s edge, and 0.42 higher in HSE06 (20 and 14% of G₀W₀'s gap). DD-PBE0's and HISS's differed from the RPA's by 2 and 4% of it (root mean squares). No energy or level of this defect in an amorphous film was compared with a measurement, so those and their trends with composition are unchecked. We found no sound measured energy of a peroxide of In, Ga or Zn. In crystals, the enthalpies of making Li₂O₂, SrO₂ and BaO₂ from their metals' oxides and O₂ were compared with measured ones, at 298 K and with r²SCAN's harmonic modes. HSE06's were too high by 0.29 eV for each added O (a root mean square; 49% of their size), which misses our bar of 0.2 eV, DD-PBE0's by 49%, HISS's by 41% and r²SCAN's by 27%. HSE06's changes between metals were off by 17% of the measured changes, within our bar of 50%. In crystalline β-Ga₂O₃ a spin resonance is put down to a hole that traps itself on one O, though that is disputed. r²SCAN's search found none there, which is a miss. HSE06's direct relaxation was added after that, and so doesn't count, but traps one, with its level 0.14 eV (3% of the gap) over the valence edge. HSE06's gap of amorphous InGaZnO₄ is 21% under measured ones, and DD-PBE0's and HISS's are 8 to 9% over."], "members": [{"member": "In:Ga:Zn = 5:0:1, cooled at 30 K/ps", "note": "Over 7 of 7 sites, with a standard error of about 0.11.", "r²SCAN": 0.08, "HSE06": 0.99, "DD-PBE0": 1.34, "HISS": 1.45, "HSE06, relaxed": 1.03}, {"member": "In:Ga:Zn = 4:1:1, cooled at 10 K/ps", "note": "Over 7 of 7 sites, with a standard error of about 0.04.", "r²SCAN": 0.06, "HSE06": 0.96, "DD-PBE0": 1.38, "HISS": 1.41, "HSE06, relaxed": 1.0}, {"member": "In:Ga:Zn = 3:2:1, cooled at 10 K/ps", "note": "Over 7 of 8 sites, with a standard error of about 0.07.", "r²SCAN": -0.01, "HSE06": 0.9, "DD-PBE0": 1.38, "HISS": 1.34, "HSE06, relaxed": 0.94}, {"member": "In:Ga:Zn = 2:3:1, cooled at 10 K/ps", "note": "Over 8 of 8 sites, with a standard error of about 0.07.", "r²SCAN": 0.05, "HSE06": 0.98, "DD-PBE0": 1.55, "HISS": 1.47, "HSE06, relaxed": 1.02}, {"member": "In:Ga:Zn = 1:4:1, cooled at 10 K/ps", "note": "Over 8 of 8 sites, with a standard error of about 0.09.", "r²SCAN": -0.03, "HSE06": 0.92, "DD-PBE0": 1.57, "HISS": 1.4, "HSE06, relaxed": 0.93}, {"member": "In:Ga:Zn = 0:5:1, cooled at 10 K/ps", "note": "Over 8 of 8 sites, with a standard error of about 0.05.", "r²SCAN": -0.1, "HSE06": 0.87, "DD-PBE0": 1.62, "HISS": 1.37, "HSE06, relaxed": 0.89}], "agreement": {"margin": 0.15, "all methods": {"on_each_member's_sign": {"agree": 0, "disagree": 0, "too_close_to_tell": 6}, "on_each_pair's_order": {"agree": 0, "disagree": 2, "too_close_to_tell": 13}}, "HSE06 against r²SCAN": {"on_each_member's_sign": {"agree": 0, "disagree": 0, "too_close_to_tell": 6}, "on_each_pair's_order": {"agree": 0, "disagree": 0, "too_close_to_tell": 15}, "mean_difference": 0.928, "mean_absolute_difference_as_percent_of_the_mean_size": null, "mean_absolute_difference_in_changes_between_members_as_percent_of_their_mean_size": null}, "DD-PBE0 against r²SCAN": {"on_each_member's_sign": {"agree": 0, "disagree": 0, "too_close_to_tell": 6}, "on_each_pair's_order": {"agree": 0, "disagree": 2, "too_close_to_tell": 13}, "mean_difference": 1.46, "mean_absolute_difference_as_percent_of_the_mean_size": null, "mean_absolute_difference_in_changes_between_members_as_percent_of_their_mean_size": null}, "HISS against r²SCAN": {"on_each_member's_sign": {"agree": 0, "disagree": 0, "too_close_to_tell": 6}, "on_each_pair's_order": {"agree": 0, "disagree": 0, "too_close_to_tell": 15}, "mean_difference": 1.4, "mean_absolute_difference_as_percent_of_the_mean_size": null, "mean_absolute_difference_in_changes_between_members_as_percent_of_their_mean_size": null}, "HSE06, relaxed against r²SCAN": {"on_each_member's_sign": {"agree": 0, "disagree": 0, "too_close_to_tell": 6}, "on_each_pair's_order": {"agree": 0, "disagree": 0, "too_close_to_tell": 15}, "mean_difference": 0.96, "mean_absolute_difference_as_percent_of_the_mean_size": null, "mean_absolute_difference_in_changes_between_members_as_percent_of_their_mean_size": null}}}, {"quantity": "the mean over sites of the level (+2/+1) over the valence edge, in eV", "methods_and_checks": ["Plane-wave PAW DFT in our DFT code, in periodic amorphous cells of about 72 metal atoms that a learned potential quenched and r²SCAN relaxed. r²SCAN found the structures, and the hybrids are single points there. DD-PBE0 has 1/ε∞ of exact exchange, and HISS is a double range-separated hybrid. Each site is an O that was chosen for having the largest share of its cell's highest filled level in r²SCAN. \"HSE06, relaxed\" is no single point, but has each structure converged again in HSE06. At each charge DFT relaxed starting structures about the site. Where a first round of those gave a form of the wanted sort, with an even number of electrons, a learned potential proposed more. The lowest form of that sort was taken, which needn't be the lowest in the cell. Where hops were searched, it then settled, step by step, into any lower minimum that it reaches with its charge kept, either over less than 0.2 eV or, if that minimum is no hop away, by a way no higher than its lowest hop. The film wasn't annealed about it. No atom comes or goes, and charge 0 is the perfect film. At +2 two O are bonded, as a peroxide. The first starts lay within about 3.5 Å of the chosen O, and were followed wherever they relaxed to. At +1 one hole is trapped, within 4.2 Å of the chosen O, and may lie on other atoms. A single hole counts as trapped if two atoms have at least 0.45 of its spin in r²SCAN, by Hirshfeld's moments. r²SCAN tends to spread a hole, and to distort the film too little about it. It may find none where a hybrid would, and the hybrids' single points may bind one too weakly. That, or a missed form, would make the correlation energy U too low. So a hole was also relaxed in HSE06 directly, with the metals pushed back from one O near the defect, and the spin set there. It began from r²SCAN's lowest minimum, or from the form with no hole, and r²SCAN's starts may include its result. In \"HSE06, relaxed\", levels and comparisons between sites take the lower of the two forms, unless that hole went over 4.2 Å away. Where it's over 0.1 eV the lower, those comparisons leave out the other methods' values that involve this charge, as a film's means always do. They leave out those values in every method where HSE06's hole didn't stay at the defect, and r²SCAN's lies over 0.2 eV above one that spread or went elsewhere. A formation energy has the Fermi level at the same method's conduction edge and has Kumagai and Oba's correction for a charge's images. A level (q/q′) is the Fermi level at which those charges' lowest forms tie. Unless they say otherwise, levels are counted from the same method's conduction edge in the perfect cell, with its atoms at rest, so a positive one is in the band. The valence edge is that cell's highest filled level, and a level under it means that the holes would rather be in the band. Two charges' forms may lie at different places, and what is calculated from both then includes the energy of that move. A site that has no such form, as one that traps nothing, has no value. Two sites that lead to one form count once. The methods share their sites, so they can agree on a difference that is only the sites' scatter. At 30 sites of ten such defects in three compositions, r²SCAN's search was repeated with up to twice the starts and other random shakes. Of their 55 forms, 51 kept their energy within 0.05 eV. The other four differed by 0.3 to 0.5 eV (20 to 35% of r²SCAN's mean gap), two each way, so a search can miss a lower form. In cells four times as large, relaxed again in r²SCAN at the lower cutoff and with no new search, 55 formation energies moved by 0.13 eV, and 39 levels by 0.12 (root mean squares; both about 9% of that gap). Those of charged added O, of two holes and of two trapped electrons moved by up to 0.5. One lone hole spread further there. At the same structures, 16 r²SCAN levels differed in VASP by 0.04 eV, and 47 formation energies by 0.08 (root mean squares; 3 and 6% of that gap). From each method's conduction edge, 27 two-electron levels of added O, and of N, F or Cl in an O's place, lay on average 0.60 eV higher in r²SCAN than in the RPA with G₀W₀'s edge, and 0.42 higher in HSE06 (20 and 14% of G₀W₀'s gap). DD-PBE0's and HISS's differed from the RPA's by 2 and 4% of it (root mean squares). No energy or level of this defect in an amorphous film was compared with a measurement, so those and their trends with composition are unchecked. We found no sound measured energy of a peroxide of In, Ga or Zn. In crystals, the enthalpies of making Li₂O₂, SrO₂ and BaO₂ from their metals' oxides and O₂ were compared with measured ones, at 298 K and with r²SCAN's harmonic modes. HSE06's were too high by 0.29 eV for each added O (a root mean square; 49% of their size), which misses our bar of 0.2 eV, DD-PBE0's by 49%, HISS's by 41% and r²SCAN's by 27%. HSE06's changes between metals were off by 17% of the measured changes, within our bar of 50%. In crystalline β-Ga₂O₃ a spin resonance is put down to a hole that traps itself on one O, though that is disputed. r²SCAN's search found none there, which is a miss. HSE06's direct relaxation was added after that, and so doesn't count, but traps one, with its level 0.14 eV (3% of the gap) over the valence edge. HSE06's gap of amorphous InGaZnO₄ is 21% under measured ones, and DD-PBE0's and HISS's are 8 to 9% over."], "members": [{"member": "In:Ga:Zn = 5:0:1, cooled at 30 K/ps", "note": "Over 7 of 7 sites, with a standard error of about 0.26.", "HSE06, relaxed": 1.48}, {"member": "In:Ga:Zn = 4:1:1, cooled at 10 K/ps", "note": "Over 7 of 7 sites, with a standard error of about 0.07.", "HSE06, relaxed": 1.37}, {"member": "In:Ga:Zn = 3:2:1, cooled at 10 K/ps", "note": "Over 7 of 8 sites, with a standard error of about 0.06.", "HSE06, relaxed": 1.23}, {"member": "In:Ga:Zn = 2:3:1, cooled at 10 K/ps", "note": "Over 7 of 8 sites, with a standard error of about 0.13.", "HSE06, relaxed": 1.41}, {"member": "In:Ga:Zn = 1:4:1, cooled at 10 K/ps", "note": "Over 7 of 8 sites, with a standard error of about 0.14.", "HSE06, relaxed": 1.21}, {"member": "In:Ga:Zn = 0:5:1, cooled at 10 K/ps", "note": "Over 8 of 8 sites, with a standard error of about 0.12.", "HSE06, relaxed": 1.18}]}, {"quantity": "the mean over sites of the level (+1/0) over the valence edge, in eV", "methods_and_checks": ["Plane-wave PAW DFT in our DFT code, in periodic amorphous cells of about 72 metal atoms that a learned potential quenched and r²SCAN relaxed. r²SCAN found the structures, and the hybrids are single points there. DD-PBE0 has 1/ε∞ of exact exchange, and HISS is a double range-separated hybrid. Each site is an O that was chosen for having the largest share of its cell's highest filled level in r²SCAN. \"HSE06, relaxed\" is no single point, but has each structure converged again in HSE06. At each charge DFT relaxed starting structures about the site. Where a first round of those gave a form of the wanted sort, with an even number of electrons, a learned potential proposed more. The lowest form of that sort was taken, which needn't be the lowest in the cell. Where hops were searched, it then settled, step by step, into any lower minimum that it reaches with its charge kept, either over less than 0.2 eV or, if that minimum is no hop away, by a way no higher than its lowest hop. The film wasn't annealed about it. No atom comes or goes, and charge 0 is the perfect film. At +2 two O are bonded, as a peroxide. The first starts lay within about 3.5 Å of the chosen O, and were followed wherever they relaxed to. At +1 one hole is trapped, within 4.2 Å of the chosen O, and may lie on other atoms. A single hole counts as trapped if two atoms have at least 0.45 of its spin in r²SCAN, by Hirshfeld's moments. r²SCAN tends to spread a hole, and to distort the film too little about it. It may find none where a hybrid would, and the hybrids' single points may bind one too weakly. That, or a missed form, would make the correlation energy U too low. So a hole was also relaxed in HSE06 directly, with the metals pushed back from one O near the defect, and the spin set there. It began from r²SCAN's lowest minimum, or from the form with no hole, and r²SCAN's starts may include its result. In \"HSE06, relaxed\", levels and comparisons between sites take the lower of the two forms, unless that hole went over 4.2 Å away. Where it's over 0.1 eV the lower, those comparisons leave out the other methods' values that involve this charge, as a film's means always do. They leave out those values in every method where HSE06's hole didn't stay at the defect, and r²SCAN's lies over 0.2 eV above one that spread or went elsewhere. A formation energy has the Fermi level at the same method's conduction edge and has Kumagai and Oba's correction for a charge's images. A level (q/q′) is the Fermi level at which those charges' lowest forms tie. Unless they say otherwise, levels are counted from the same method's conduction edge in the perfect cell, with its atoms at rest, so a positive one is in the band. The valence edge is that cell's highest filled level, and a level under it means that the holes would rather be in the band. Two charges' forms may lie at different places, and what is calculated from both then includes the energy of that move. A site that has no such form, as one that traps nothing, has no value. Two sites that lead to one form count once. The methods share their sites, so they can agree on a difference that is only the sites' scatter. At 30 sites of ten such defects in three compositions, r²SCAN's search was repeated with up to twice the starts and other random shakes. Of their 55 forms, 51 kept their energy within 0.05 eV. The other four differed by 0.3 to 0.5 eV (20 to 35% of r²SCAN's mean gap), two each way, so a search can miss a lower form. In cells four times as large, relaxed again in r²SCAN at the lower cutoff and with no new search, 55 formation energies moved by 0.13 eV, and 39 levels by 0.12 (root mean squares; both about 9% of that gap). Those of charged added O, of two holes and of two trapped electrons moved by up to 0.5. One lone hole spread further there. At the same structures, 16 r²SCAN levels differed in VASP by 0.04 eV, and 47 formation energies by 0.08 (root mean squares; 3 and 6% of that gap). From each method's conduction edge, 27 two-electron levels of added O, and of N, F or Cl in an O's place, lay on average 0.60 eV higher in r²SCAN than in the RPA with G₀W₀'s edge, and 0.42 higher in HSE06 (20 and 14% of G₀W₀'s gap). DD-PBE0's and HISS's differed from the RPA's by 2 and 4% of it (root mean squares). No energy or level of this defect in an amorphous film was compared with a measurement, so those and their trends with composition are unchecked. We found no sound measured energy of a peroxide of In, Ga or Zn. In crystals, the enthalpies of making Li₂O₂, SrO₂ and BaO₂ from their metals' oxides and O₂ were compared with measured ones, at 298 K and with r²SCAN's harmonic modes. HSE06's were too high by 0.29 eV for each added O (a root mean square; 49% of their size), which misses our bar of 0.2 eV, DD-PBE0's by 49%, HISS's by 41% and r²SCAN's by 27%. HSE06's changes between metals were off by 17% of the measured changes, within our bar of 50%. In crystalline β-Ga₂O₃ a spin resonance is put down to a hole that traps itself on one O, though that is disputed. r²SCAN's search found none there, which is a miss. HSE06's direct relaxation was added after that, and so doesn't count, but traps one, with its level 0.14 eV (3% of the gap) over the valence edge. HSE06's gap of amorphous InGaZnO₄ is 21% under measured ones, and DD-PBE0's and HISS's are 8 to 9% over."], "members": [{"member": "In:Ga:Zn = 5:0:1, cooled at 30 K/ps", "note": "Over 7 of 7 sites, with a standard error of about 0.07.", "HSE06, relaxed": 0.58}, {"member": "In:Ga:Zn = 4:1:1, cooled at 10 K/ps", "note": "Over 7 of 7 sites, with a standard error of about 0.07.", "HSE06, relaxed": 0.62}, {"member": "In:Ga:Zn = 3:2:1, cooled at 10 K/ps", "note": "Over 8 of 8 sites, with a standard error of about 0.08.", "HSE06, relaxed": 0.61}, {"member": "In:Ga:Zn = 2:3:1, cooled at 10 K/ps", "note": "Over 7 of 8 sites, with a standard error of about 0.09.", "HSE06, relaxed": 0.59}, {"member": "In:Ga:Zn = 1:4:1, cooled at 10 K/ps", "note": "Over 7 of 8 sites, with a standard error of about 0.07.", "HSE06, relaxed": 0.58}, {"member": "In:Ga:Zn = 0:5:1, cooled at 10 K/ps", "note": "Over 8 of 8 sites, with a standard error of about 0.08.", "HSE06, relaxed": 0.59}]}, {"quantity": "the mean over sites of the correlation energy U, which is the second electron's level less the first's, in eV", "methods_and_checks": ["Plane-wave PAW DFT in our DFT code, in periodic amorphous cells of about 72 metal atoms that a learned potential quenched and r²SCAN relaxed. r²SCAN found the structures, and the hybrids are single points there. DD-PBE0 has 1/ε∞ of exact exchange, and HISS is a double range-separated hybrid. Each site is an O that was chosen for having the largest share of its cell's highest filled level in r²SCAN. \"HSE06, relaxed\" is no single point, but has each structure converged again in HSE06. At each charge DFT relaxed starting structures about the site. Where a first round of those gave a form of the wanted sort, with an even number of electrons, a learned potential proposed more. The lowest form of that sort was taken, which needn't be the lowest in the cell. Where hops were searched, it then settled, step by step, into any lower minimum that it reaches with its charge kept, either over less than 0.2 eV or, if that minimum is no hop away, by a way no higher than its lowest hop. The film wasn't annealed about it. No atom comes or goes, and charge 0 is the perfect film. At +2 two O are bonded, as a peroxide. The first starts lay within about 3.5 Å of the chosen O, and were followed wherever they relaxed to. At +1 one hole is trapped, within 4.2 Å of the chosen O, and may lie on other atoms. A single hole counts as trapped if two atoms have at least 0.45 of its spin in r²SCAN, by Hirshfeld's moments. r²SCAN tends to spread a hole, and to distort the film too little about it. It may find none where a hybrid would, and the hybrids' single points may bind one too weakly. That, or a missed form, would make the correlation energy U too low. So a hole was also relaxed in HSE06 directly, with the metals pushed back from one O near the defect, and the spin set there. It began from r²SCAN's lowest minimum, or from the form with no hole, and r²SCAN's starts may include its result. In \"HSE06, relaxed\", levels and comparisons between sites take the lower of the two forms, unless that hole went over 4.2 Å away. Where it's over 0.1 eV the lower, those comparisons leave out the other methods' values that involve this charge, as a film's means always do. They leave out those values in every method where HSE06's hole didn't stay at the defect, and r²SCAN's lies over 0.2 eV above one that spread or went elsewhere. A formation energy has the Fermi level at the same method's conduction edge and has Kumagai and Oba's correction for a charge's images. A level (q/q′) is the Fermi level at which those charges' lowest forms tie. Unless they say otherwise, levels are counted from the same method's conduction edge in the perfect cell, with its atoms at rest, so a positive one is in the band. The valence edge is that cell's highest filled level, and a level under it means that the holes would rather be in the band. Two charges' forms may lie at different places, and what is calculated from both then includes the energy of that move. A site that has no such form, as one that traps nothing, has no value. Two sites that lead to one form count once. The methods share their sites, so they can agree on a difference that is only the sites' scatter. At 30 sites of ten such defects in three compositions, r²SCAN's search was repeated with up to twice the starts and other random shakes. Of their 55 forms, 51 kept their energy within 0.05 eV. The other four differed by 0.3 to 0.5 eV (20 to 35% of r²SCAN's mean gap), two each way, so a search can miss a lower form. In cells four times as large, relaxed again in r²SCAN at the lower cutoff and with no new search, 55 formation energies moved by 0.13 eV, and 39 levels by 0.12 (root mean squares; both about 9% of that gap). Those of charged added O, of two holes and of two trapped electrons moved by up to 0.5. One lone hole spread further there. At the same structures, 16 r²SCAN levels differed in VASP by 0.04 eV, and 47 formation energies by 0.08 (root mean squares; 3 and 6% of that gap). From each method's conduction edge, 27 two-electron levels of added O, and of N, F or Cl in an O's place, lay on average 0.60 eV higher in r²SCAN than in the RPA with G₀W₀'s edge, and 0.42 higher in HSE06 (20 and 14% of G₀W₀'s gap). DD-PBE0's and HISS's differed from the RPA's by 2 and 4% of it (root mean squares). No energy or level of this defect in an amorphous film was compared with a measurement, so those and their trends with composition are unchecked. We found no sound measured energy of a peroxide of In, Ga or Zn. In crystals, the enthalpies of making Li₂O₂, SrO₂ and BaO₂ from their metals' oxides and O₂ were compared with measured ones, at 298 K and with r²SCAN's harmonic modes. HSE06's were too high by 0.29 eV for each added O (a root mean square; 49% of their size), which misses our bar of 0.2 eV, DD-PBE0's by 49%, HISS's by 41% and r²SCAN's by 27%. HSE06's changes between metals were off by 17% of the measured changes, within our bar of 50%. In crystalline β-Ga₂O₃ a spin resonance is put down to a hole that traps itself on one O, though that is disputed. r²SCAN's search found none there, which is a miss. HSE06's direct relaxation was added after that, and so doesn't count, but traps one, with its level 0.14 eV (3% of the gap) over the valence edge. HSE06's gap of amorphous InGaZnO₄ is 21% under measured ones, and DD-PBE0's and HISS's are 8 to 9% over."], "members": [{"member": "In:Ga:Zn = 5:0:1, cooled at 30 K/ps", "note": "Over 7 of 7 sites, with a standard error of about 0.31.", "HSE06, relaxed": -0.9}, {"member": "In:Ga:Zn = 4:1:1, cooled at 10 K/ps", "note": "Over 7 of 7 sites, with a standard error of about 0.12.", "HSE06, relaxed": -0.75}, {"member": "In:Ga:Zn = 3:2:1, cooled at 10 K/ps", "note": "Over 7 of 8 sites, with a standard error of about 0.08.", "HSE06, relaxed": -0.6}, {"member": "In:Ga:Zn = 2:3:1, cooled at 10 K/ps", "note": "Over 7 of 8 sites, with a standard error of about 0.17.", "HSE06, relaxed": -0.82}, {"member": "In:Ga:Zn = 1:4:1, cooled at 10 K/ps", "note": "Over 7 of 8 sites, with a standard error of about 0.16.", "HSE06, relaxed": -0.62}, {"member": "In:Ga:Zn = 0:5:1, cooled at 10 K/ps", "note": "Over 8 of 8 sites, with a standard error of about 0.18.", "HSE06, relaxed": -0.59}]}, {"quantity": "the mean over sites of the formation energy at charge +2, in eV", "methods_and_checks": ["Plane-wave PAW DFT in our DFT code, in periodic amorphous cells of about 72 metal atoms that a learned potential quenched and r²SCAN relaxed. r²SCAN found the structures, and the hybrids are single points there. DD-PBE0 has 1/ε∞ of exact exchange, and HISS is a double range-separated hybrid. Each site is an O that was chosen for having the largest share of its cell's highest filled level in r²SCAN. \"HSE06, relaxed\" is no single point, but has each structure converged again in HSE06. At each charge DFT relaxed starting structures about the site. Where a first round of those gave a form of the wanted sort, with an even number of electrons, a learned potential proposed more. The lowest form of that sort was taken, which needn't be the lowest in the cell. Where hops were searched, it then settled, step by step, into any lower minimum that it reaches with its charge kept, either over less than 0.2 eV or, if that minimum is no hop away, by a way no higher than its lowest hop. The film wasn't annealed about it. No atom comes or goes, and charge 0 is the perfect film. At +2 two O are bonded, as a peroxide. The first starts lay within about 3.5 Å of the chosen O, and were followed wherever they relaxed to. At +1 one hole is trapped, within 4.2 Å of the chosen O, and may lie on other atoms. A single hole counts as trapped if two atoms have at least 0.45 of its spin in r²SCAN, by Hirshfeld's moments. r²SCAN tends to spread a hole, and to distort the film too little about it. It may find none where a hybrid would, and the hybrids' single points may bind one too weakly. That, or a missed form, would make the correlation energy U too low. So a hole was also relaxed in HSE06 directly, with the metals pushed back from one O near the defect, and the spin set there. It began from r²SCAN's lowest minimum, or from the form with no hole, and r²SCAN's starts may include its result. In \"HSE06, relaxed\", levels and comparisons between sites take the lower of the two forms, unless that hole went over 4.2 Å away. Where it's over 0.1 eV the lower, those comparisons leave out the other methods' values that involve this charge, as a film's means always do. They leave out those values in every method where HSE06's hole didn't stay at the defect, and r²SCAN's lies over 0.2 eV above one that spread or went elsewhere. A formation energy has the Fermi level at the same method's conduction edge and has Kumagai and Oba's correction for a charge's images. A level (q/q′) is the Fermi level at which those charges' lowest forms tie. Unless they say otherwise, levels are counted from the same method's conduction edge in the perfect cell, with its atoms at rest, so a positive one is in the band. The valence edge is that cell's highest filled level, and a level under it means that the holes would rather be in the band. Two charges' forms may lie at different places, and what is calculated from both then includes the energy of that move. A site that has no such form, as one that traps nothing, has no value. Two sites that lead to one form count once. The methods share their sites, so they can agree on a difference that is only the sites' scatter. At 30 sites of ten such defects in three compositions, r²SCAN's search was repeated with up to twice the starts and other random shakes. Of their 55 forms, 51 kept their energy within 0.05 eV. The other four differed by 0.3 to 0.5 eV (20 to 35% of r²SCAN's mean gap), two each way, so a search can miss a lower form. In cells four times as large, relaxed again in r²SCAN at the lower cutoff and with no new search, 55 formation energies moved by 0.13 eV, and 39 levels by 0.12 (root mean squares; both about 9% of that gap). Those of charged added O, of two holes and of two trapped electrons moved by up to 0.5. One lone hole spread further there. At the same structures, 16 r²SCAN levels differed in VASP by 0.04 eV, and 47 formation energies by 0.08 (root mean squares; 3 and 6% of that gap). From each method's conduction edge, 27 two-electron levels of added O, and of N, F or Cl in an O's place, lay on average 0.60 eV higher in r²SCAN than in the RPA with G₀W₀'s edge, and 0.42 higher in HSE06 (20 and 14% of G₀W₀'s gap). DD-PBE0's and HISS's differed from the RPA's by 2 and 4% of it (root mean squares). No energy or level of this defect in an amorphous film was compared with a measurement, so those and their trends with composition are unchecked. We found no sound measured energy of a peroxide of In, Ga or Zn. In crystals, the enthalpies of making Li₂O₂, SrO₂ and BaO₂ from their metals' oxides and O₂ were compared with measured ones, at 298 K and with r²SCAN's harmonic modes. HSE06's were too high by 0.29 eV for each added O (a root mean square; 49% of their size), which misses our bar of 0.2 eV, DD-PBE0's by 49%, HISS's by 41% and r²SCAN's by 27%. HSE06's changes between metals were off by 17% of the measured changes, within our bar of 50%. In crystalline β-Ga₂O₃ a spin resonance is put down to a hole that traps itself on one O, though that is disputed. r²SCAN's search found none there, which is a miss. HSE06's direct relaxation was added after that, and so doesn't count, but traps one, with its level 0.14 eV (3% of the gap) over the valence edge. HSE06's gap of amorphous InGaZnO₄ is 21% under measured ones, and DD-PBE0's and HISS's are 8 to 9% over."], "members": [{"member": "In:Ga:Zn = 5:0:1, cooled at 30 K/ps", "note": "Over 7 of 7 sites, with a standard error of about 0.20.", "r²SCAN": 1.65, "HSE06": 1.84, "DD-PBE0": 2.4, "HISS": 2.71, "HSE06, relaxed": 1.91}, {"member": "In:Ga:Zn = 4:1:1, cooled at 10 K/ps", "note": "Over 7 of 7 sites, with a standard error of about 0.06.", "r²SCAN": 2.22, "HSE06": 2.49, "DD-PBE0": 3.16, "HISS": 3.4, "HSE06, relaxed": 2.56}, {"member": "In:Ga:Zn = 3:2:1, cooled at 10 K/ps", "note": "Over 7 of 8 sites, with a standard error of about 0.13.", "r²SCAN": 2.73, "HSE06": 3.09, "DD-PBE0": 3.85, "HISS": 4.07, "HSE06, relaxed": 3.16}, {"member": "In:Ga:Zn = 2:3:1, cooled at 10 K/ps", "note": "Over 8 of 8 sites, with a standard error of about 0.18.", "r²SCAN": 3.06, "HSE06": 3.42, "DD-PBE0": 4.3, "HISS": 4.34, "HSE06, relaxed": 3.48}, {"member": "In:Ga:Zn = 1:4:1, cooled at 10 K/ps", "note": "Over 8 of 8 sites, with a standard error of about 0.16.", "r²SCAN": 3.61, "HSE06": 4.04, "DD-PBE0": 5.03, "HISS": 4.98, "HSE06, relaxed": 4.09}, {"member": "In:Ga:Zn = 0:5:1, cooled at 10 K/ps", "note": "Over 8 of 8 sites, with a standard error of about 0.08.", "r²SCAN": 4.62, "HSE06": 5.11, "DD-PBE0": 6.25, "HISS": 6.06, "HSE06, relaxed": 5.14}], "agreement": {"margin": 0.28, "all methods": {"on_each_member's_sign": {"agree": 6, "disagree": 0}, "on_each_pair's_order": {"agree": 14, "disagree": 0, "too_close_to_tell": 1}}, "HSE06 against r²SCAN": {"on_each_member's_sign": {"agree": 6, "disagree": 0}, "on_each_pair's_order": {"agree": 15, "disagree": 0}, "mean_difference": 0.35, "mean_absolute_difference_as_percent_of_the_mean_size": 11.7, "mean_absolute_difference_in_changes_between_members_as_percent_of_their_mean_size": 10.2}, "DD-PBE0 against r²SCAN": {"on_each_member's_sign": {"agree": 6, "disagree": 0}, "on_each_pair's_order": {"agree": 15, "disagree": 0}, "mean_difference": 1.18, "mean_absolute_difference_as_percent_of_the_mean_size": 39.7, "mean_absolute_difference_in_changes_between_members_as_percent_of_their_mean_size": 30.8}, "HISS against r²SCAN": {"on_each_member's_sign": {"agree": 6, "disagree": 0}, "on_each_pair's_order": {"agree": 14, "disagree": 0, "too_close_to_tell": 1}, "mean_difference": 1.28, "mean_absolute_difference_as_percent_of_the_mean_size": 42.9, "mean_absolute_difference_in_changes_between_members_as_percent_of_their_mean_size": 13.1}, "HSE06, relaxed against r²SCAN": {"on_each_member's_sign": {"agree": 6, "disagree": 0}, "on_each_pair's_order": {"agree": 15, "disagree": 0}, "mean_difference": 0.408, "mean_absolute_difference_as_percent_of_the_mean_size": 13.7, "mean_absolute_difference_in_changes_between_members_as_percent_of_their_mean_size": 8.9}}}, {"quantity": "the mean over sites of the formation energy at charge +1, in eV", "methods_and_checks": ["Plane-wave PAW DFT in our DFT code, in periodic amorphous cells of about 72 metal atoms that a learned potential quenched and r²SCAN relaxed. r²SCAN found the structures, and the hybrids are single points there. DD-PBE0 has 1/ε∞ of exact exchange, and HISS is a double range-separated hybrid. Each site is an O that was chosen for having the largest share of its cell's highest filled level in r²SCAN. \"HSE06, relaxed\" is no single point, but has each structure converged again in HSE06. At each charge DFT relaxed starting structures about the site. Where a first round of those gave a form of the wanted sort, with an even number of electrons, a learned potential proposed more. The lowest form of that sort was taken, which needn't be the lowest in the cell. Where hops were searched, it then settled, step by step, into any lower minimum that it reaches with its charge kept, either over less than 0.2 eV or, if that minimum is no hop away, by a way no higher than its lowest hop. The film wasn't annealed about it. No atom comes or goes, and charge 0 is the perfect film. At +2 two O are bonded, as a peroxide. The first starts lay within about 3.5 Å of the chosen O, and were followed wherever they relaxed to. At +1 one hole is trapped, within 4.2 Å of the chosen O, and may lie on other atoms. A single hole counts as trapped if two atoms have at least 0.45 of its spin in r²SCAN, by Hirshfeld's moments. r²SCAN tends to spread a hole, and to distort the film too little about it. It may find none where a hybrid would, and the hybrids' single points may bind one too weakly. That, or a missed form, would make the correlation energy U too low. So a hole was also relaxed in HSE06 directly, with the metals pushed back from one O near the defect, and the spin set there. It began from r²SCAN's lowest minimum, or from the form with no hole, and r²SCAN's starts may include its result. In \"HSE06, relaxed\", levels and comparisons between sites take the lower of the two forms, unless that hole went over 4.2 Å away. Where it's over 0.1 eV the lower, those comparisons leave out the other methods' values that involve this charge, as a film's means always do. They leave out those values in every method where HSE06's hole didn't stay at the defect, and r²SCAN's lies over 0.2 eV above one that spread or went elsewhere. A formation energy has the Fermi level at the same method's conduction edge and has Kumagai and Oba's correction for a charge's images. A level (q/q′) is the Fermi level at which those charges' lowest forms tie. Unless they say otherwise, levels are counted from the same method's conduction edge in the perfect cell, with its atoms at rest, so a positive one is in the band. The valence edge is that cell's highest filled level, and a level under it means that the holes would rather be in the band. Two charges' forms may lie at different places, and what is calculated from both then includes the energy of that move. A site that has no such form, as one that traps nothing, has no value. Two sites that lead to one form count once. The methods share their sites, so they can agree on a difference that is only the sites' scatter. At 30 sites of ten such defects in three compositions, r²SCAN's search was repeated with up to twice the starts and other random shakes. Of their 55 forms, 51 kept their energy within 0.05 eV. The other four differed by 0.3 to 0.5 eV (20 to 35% of r²SCAN's mean gap), two each way, so a search can miss a lower form. In cells four times as large, relaxed again in r²SCAN at the lower cutoff and with no new search, 55 formation energies moved by 0.13 eV, and 39 levels by 0.12 (root mean squares; both about 9% of that gap). Those of charged added O, of two holes and of two trapped electrons moved by up to 0.5. One lone hole spread further there. At the same structures, 16 r²SCAN levels differed in VASP by 0.04 eV, and 47 formation energies by 0.08 (root mean squares; 3 and 6% of that gap). From each method's conduction edge, 27 two-electron levels of added O, and of N, F or Cl in an O's place, lay on average 0.60 eV higher in r²SCAN than in the RPA with G₀W₀'s edge, and 0.42 higher in HSE06 (20 and 14% of G₀W₀'s gap). DD-PBE0's and HISS's differed from the RPA's by 2 and 4% of it (root mean squares). No energy or level of this defect in an amorphous film was compared with a measurement, so those and their trends with composition are unchecked. We found no sound measured energy of a peroxide of In, Ga or Zn. In crystals, the enthalpies of making Li₂O₂, SrO₂ and BaO₂ from their metals' oxides and O₂ were compared with measured ones, at 298 K and with r²SCAN's harmonic modes. HSE06's were too high by 0.29 eV for each added O (a root mean square; 49% of their size), which misses our bar of 0.2 eV, DD-PBE0's by 49%, HISS's by 41% and r²SCAN's by 27%. HSE06's changes between metals were off by 17% of the measured changes, within our bar of 50%. In crystalline β-Ga₂O₃ a spin resonance is put down to a hole that traps itself on one O, though that is disputed. r²SCAN's search found none there, which is a miss. HSE06's direct relaxation was added after that, and so doesn't count, but traps one, with its level 0.14 eV (3% of the gap) over the valence edge. HSE06's gap of amorphous InGaZnO₄ is 21% under measured ones, and DD-PBE0's and HISS's are 8 to 9% over."], "members": [{"member": "In:Ga:Zn = 5:0:1, cooled at 30 K/ps", "note": "Over 7 of 7 sites, with a standard error of about 0.07.", "HSE06, relaxed": 1.4}, {"member": "In:Ga:Zn = 4:1:1, cooled at 10 K/ps", "note": "Over 7 of 7 sites, with a standard error of about 0.05.", "HSE06, relaxed": 1.66}, {"member": "In:Ga:Zn = 3:2:1, cooled at 10 K/ps", "note": "Over 8 of 8 sites, with a standard error of about 0.08.", "HSE06, relaxed": 1.88}, {"member": "In:Ga:Zn = 2:3:1, cooled at 10 K/ps", "note": "Over 7 of 8 sites, with a standard error of about 0.12.", "HSE06, relaxed": 2.19}, {"member": "In:Ga:Zn = 1:4:1, cooled at 10 K/ps", "note": "Over 7 of 8 sites, with a standard error of about 0.08.", "HSE06, relaxed": 2.4}, {"member": "In:Ga:Zn = 0:5:1, cooled at 10 K/ps", "note": "Over 8 of 8 sites, with a standard error of about 0.10.", "HSE06, relaxed": 2.86}]}]}